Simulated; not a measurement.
{"formula": "ZnPdTeO6", "space_group": "P-31c", "property": "elastic stiffness", "method": {"name": "r²SCAN, from the stresses under strains of about 1% with the atoms relaxed, at 0 K", "program": "dft", "known_error": "In our tests of r²SCAN on semiconductors and insulators without moments, the bulk modulus was typically 6% from the measured one (167 crystals), and the shear modulus 4%, mostly too high (57)."}, "notes": ["The constants are the independent ones, in Voigt's notation, with x along a and y in the plane of a and b.", "The first three moduli are a polycrystal's, as Hill's means of Reuss's and Voigt's bounds, and they give the sound speeds and the Debye temperature. The hydrostatic bulk modulus is a single crystal's, in the limit of zero pressure. The minimum conductivity is Cahill's estimate of what vibrations alone would carry in the same solid fully disordered, at high temperature, and isn't the crystal's.", "An elastically stable crystal can still have unstable vibrations.", "The values leave out spin–orbit coupling.", "The remaining notes are on the crystal's structure and ground state.", "The gap of an oxide of Zn, Cd, In or tetravalent Sn in r²SCAN is often half the real one."], "structure": {"cell": {"a": 5.09, "c": 8.953}, "sites": [["Zn", "2b", 0, 0, 0], ["Pd", "2c", "1/3", "2/3", 0.25], ["Te", "2d", "2/3", "1/3", 0.25], ["O", "12i", 0.0083, 0.3547, 0.6316]], "relaxed_in": "r²SCAN", "starting_structure": "a calculated one from the Alexandria database"}, "values": {"bulk_modulus_GPa": 148, "shear_modulus_GPa": 63.2, "young_modulus_GPa": 166, "poisson_ratio": 0.31, "elastically_stable": true, "elastic_constants_GPa": {"C11": 316, "C12": 133, "C13": 87.0, "C33": 169, "C44": 45.7, "C15": -20.0}, "density_g_per_cm3": 6.54, "hydrostatic_bulk_modulus_GPa": 138, "bulk_modulus_bounds_GPa": [138, 157], "shear_modulus_bounds_GPa": [56.7, 69.6], "universal_anisotropy_index": 1.3, "bulk_over_shear_modulus": 2.34, "young_moduli_along_x_y_z_GPa": [227, 227, 136], "linear_compressibilities_along_x_y_z_per_TPa": [1.36, 1.36, 4.51], "longitudinal_sound_speed_km_per_s": 5.96, "transverse_sound_speed_km_per_s": 3.11, "mean_sound_speed_km_per_s": 3.48, "debye_temperature_K": 463, "minimum_lattice_thermal_conductivity_W_per_m_K": 1.4}, "ground_state": {"method": "r²SCAN", "program": "dft", "energy_above_hull_meV_per_atom": 0, "magnetic_order": "none"}, "run_times": {"this_property": ["r²SCAN relaxation in a fixed cell for the elastic constants, 5 runs (18 atoms, 144 k-points): from 7 s (1 step) to 32 s (5 steps) on 16 vCPUs (AMD EPYC), summing to 1.8 min."]}}